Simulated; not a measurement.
{"formula": "MnF5", "space_group": "Pnma", "property": "surface energy and band edges", "of": {"face": "(1 2 0)", "termination": "Mn, with F at 0.12 Å beneath it as cut"}, "method": {"name": "r²SCAN+rVV10 on a slab", "program": "dft"}, "notes": ["The cut parts a slightly buckled plane of atoms, and a face that ends in the whole plane can have very different values.", "The cut breaks 6.1 Mn–F (1.69 to 1.93 Å) bonds per nm², for the two new faces together.", "The slab is bare and stoichiometric. A learned potential (PET-OMat) chose its cut and starting positions, from which r²SCAN+rVV10 relaxed it, with its middle held.", "The remaining notes are on the crystal's structure and ground state.", "Without a U, the gap in r²SCAN+rVV10 of a compound with moments on an open d shell can be several times too narrow.", "r²SCAN+rVV10 can choose the wrong magnetic order, or give one to a crystal that really has none."], "caution": "Some of these results are doubtful; see the notes after them.", "structure": {"cell": {"a": 5.251, "b": 7.882, "c": 7.49}, "sites": [["Mn", "4c", 0.2635, 0.25, 0.0781], ["F", "4c", 0.0887, 0.25, 0.3048], ["F", "4c", 0.4252, 0.25, 0.8834], ["F", "4c", 0.4805, 0.25, 0.5301], ["F", "8d", 0.2266, 0.5369, 0.6191]], "relaxed_in": "r²SCAN+rVV10", "starting_structure": "a guess, made by putting other elements into another crystal's structure, and relaxing or resizing it with learned potentials", "slab": {"atoms": 144, "thickness_A": 18.9, "surface_cell": {"a": 7.49, "b": 13.13, "gamma": 90.0}}}, "values": {"surface_energy_J_per_m2": null, "ionisation_energy_eV": null, "electron_affinity_eV": null}, "ground_state": {"method": "r²SCAN+rVV10", "program": "dft", "energy_above_hull_meV_per_atom": 22, "magnetic_order": "ferromagnetic"}, "notes_on_the_results": {"notes": ["More than 3.5 Å below the face, neighbouring atoms move 0.6 Å against each other as the slab relaxes, so it may no longer be a piece of this crystal. So its figures are unreliable, and none is given as a value.", "In r²SCAN+U+rVV10 (U = 1.7 eV on Mn) the crystal has a gap of 0.44 eV. Here it's relaxed and cut without the U, which our slabs keep only for closed shells, or for magnets with a clear gap. The slab's d or f electrons may still have settled in other orbitals than the crystal's, which isn't checked directly.", "The remaining notes are on the crystal's structure and ground state.", "Another structure of this formula, one built by analogy with a form of CrF₅, in space group Pbcm, lies 15 meV per atom below the crystal."], "on_the_method": {"known_error": "None applies, since it gives no value."}}, "run_times": {"this_property": ["The learned potential PET-OMat, first guess at the structure, which DFT may not use (24 atoms): 12 s on 4 vCPUs (AMD EPYC).", "The learned potential PET-OMat, screening and relaxations of candidate slabs, 4 runs: from 2.5 min (at most 96 atoms, 1 face) to 9.6 min (at most 96 atoms, 12 faces) on 16 vCPUs (AMD EPYC), summing to 23 min.", "r²SCAN+rVV10 relaxation in a fixed cell, 14 runs (spin-polarised, cell with vacuum): from 3.2 min (72 atoms, 9 k-points, 11 steps) to 25 min (144 atoms, 15 k-points, 10 steps) on 16 vCPUs (Intel Xeon), summing to 2.8 h.", "r²SCAN+rVV10 single point, 14 runs (spin-polarised): from 19 s (24 atoms, 96 k-points) to 27 min (120 atoms, 48 k-points, cell with vacuum) on 16 vCPUs, summing to 87 min.", "r²SCAN+rVV10 single point, 2 runs (144 atoms, 40 k-points, spin-polarised, cell with vacuum): 12 to 14 min each on 32 vCPUs (Intel Xeon).", "r²SCAN+rVV10 single point with band energies, 5 runs (spin-polarised): from 8 s (24 atoms, 36 k-points, bands at 1 k-point) to 20 min (120 atoms, 48 k-points, bands at 14 k-points, cell with vacuum) on 16 vCPUs (Intel Xeon), summing to 50 min.", "r²SCAN+rVV10 single point with band energies, 2 runs (144 atoms, 40 k-points, bands at 14 k-points, spin-polarised, cell with vacuum): 21 to 24 min each on 32 vCPUs (Intel Xeon).", "HSE06 single point, 3 runs (spin-polarised): from 93 s (24 atoms, 36 k-points) to 23 min (72 atoms, 9 k-points, cell with vacuum) on 16 vCPUs (Intel Xeon), summing to 41 min.", "Together these used 137 vCPU-hours.", "These runs were for 5 cuts of its faces together."]}}